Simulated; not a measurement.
{"formula": "Pb3GaCl7", "space_group": "C2/m", "property": "refractive index and optical absorption", "method": {"name": "r²SCAN with spin–orbit coupling, by independent particles, with the shift that would give HSE06's gap without the coupling, and without excitons, local fields or phonons", "program": "dft", "known_error": "In our tests it missed 15 measured gaps of compounds of Tl, Pb or Bi by 0.4 eV on average, mostly too low, and eight refractive indices were 4% too high."}, "notes": ["Each transition is smeared by 0.1 eV, which limits how well an onset is placed.", "In our tests on five halides of Tl or Pb, HSE06's gap with the coupling was 0.4 to 1.0 eV narrower than the measured one.", "The remaining notes are on the crystal's structure and ground state.", "Without spin–orbit coupling, the gap in r²SCAN+rVV10 of a halide of Tl or Pb is typically about 10% too narrow.", "With spin–orbit coupling a gap in r²SCAN+rVV10 is usually too narrow, so it needn't be nearer the real one than the gap without."], "values": {"refractive_index_at_long_wavelengths": 2.14, "electronic_permittivity": 4.59, "refractive_index_at_589_nm": 2.24, "refractive_index_at_589_nm_by_polarisation": {"at 9° from c": 2.18, "nearly perpendicular to the bc plane": 2.24, "along b": 2.3}, "birefringence_at_long_wavelengths": 0.094, "birefringence_at_589_nm": 0.121, "abbe_number": 15, "onset_of_direct_absorption_at_1_per_μm_eV": 3.84, "onset_above_band_gap_eV": 0.29, "onset_of_direct_absorption_at_10_per_μm_eV": 3.89, "direct_absorption_at_589_nm_per_μm": 0, "efficiency_of_an_ideal_solar_cell_0.5_μm_thick_by_direct_absorption_percent": 0.2}, "structure": {"cell": {"a": 9.003, "b": 10.738, "c": 6.929, "beta": 110.13}, "sites": [["Ga", "2a", 0, 0, 0], ["Pb", "2b", 0, 0.5, 0], ["Pb", "4h", 0, 0.2668, 0.5], ["Cl", "2c", 0, 0, 0.5], ["Cl", "4i", 0.3341, 0, 0.2843], ["Cl", "8j", 0.1735, 0.2875, 0.2164]], "relaxed_in": "r²SCAN+rVV10", "starting_structure": "a guess, made by putting other elements into a known structure and scaling its cell"}, "ground_state": {"method": "r²SCAN+rVV10", "program": "dft", "energy_above_hull_meV_per_atom": 121, "magnetic_order": "none"}, "notes_on_the_results": {"notes": ["Every transition is moved up by 0.66 eV, which without the coupling would make the least direct gap 4.28 eV, as in HSE06. The coupling narrows r²SCAN's least direct gap by 0.44 eV, to 3.18 eV, which the shift makes 3.84 eV. It narrows r²SCAN's band gap by 0.45 eV, and the same change turns the 4.00 eV in HSE06 into 3.55 eV.", "All polarisations reach 1 per μm together, at 3.84 eV.", "Up to 11 eV, the mean ε₂, smoothed by 0.1 eV, has a peak of 7.2 at 5.9 eV.", "Without the coupling, by the same functional and shift, absorption would reach 1 per μm at 4.30 eV, which is 0.30 eV above its band gap of 4.00 eV; the spread between polarisations would be 0.12 eV; the index at 589 nm would be 2.17; the Abbe number would be 19.3; a film's efficiency would be 0.0%.", "HSE06's own gap with the coupling is 3.44 eV, where this spectrum takes 3.55."]}, "run_times": {"this_property": ["r²SCAN single point, 2 runs (11 atoms): 7 s (36 k-points) and 16 s (144 k-points) on 4 vCPUs (Intel Xeon).", "r²SCAN single point with band energies (11 atoms, 36 k-points, bands at 73 k-points): 12 s on 16 vCPUs (Intel Xeon).", "r²SCAN single point with band energies, 2 runs (11 atoms, 36 k-points): 10 s (bands at 15 k-points) and 40 s (bands at 46 k-points) on 4 vCPUs (Intel Xeon).", "HSE06 single point with band energies (11 atoms, 18 k-points, bands at 9 k-points): 26 s on 16 vCPUs (Intel Xeon).", "r²SCAN+SOC single point with band energies (11 atoms, 36 k-points, with a search for the band edges over many further k-points): 11 s on 16 vCPUs (Intel Xeon).", "r²SCAN+SOC single point with independent-particle optics (11 atoms, 48 k-points, 1,296-point k-mesh for the optics, 216 bands): 9.7 min on 16 vCPUs (Intel Xeon).", "r²SCAN single point with independent-particle optics (11 atoms, 48 k-points, 1,296-point k-mesh for the optics, 108 bands): 50 s on 16 vCPUs (Intel Xeon).", "r²SCAN single point with independent-particle optics (11 atoms, 60 k-points, 108 bands, k·p interpolation between the k-points): 70 s on 4 vCPUs (Intel Xeon).", "Together these used 3.2 vCPU-hours."]}}